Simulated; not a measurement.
{"material": "amorphous Al₀.₆In₀.₄O₁.₂₉N₀.₁₄ on 4H-SiC", "family": "amorphous insulators on GaN and silicon carbide", "design": {"channel": "4H-SiC", "host": "Al", "guest": "In", "share": 0.4, "nitrogen": 0.1}, "what": "one periodic stack of amorphous Al₀.₆In₀.₄O₁.₂₉N₀.₁₄ and 4H-SiC(0001), with two interfaces", "formula": "Al29In19C120H24N8O72Si120", "method": "Quenched from the melt with the learned potential PET-MAD, and partly relaxed in r²SCAN with the channel's inner planes held. The barriers use this stack's line-up, HSE06 edges for the channel, and dielectric-dependent PBE0 edges for the vibrating glass. The channel is two mirrored halves, whose backs are capped with hydrogen and face each other across a gap.", "check_against_measurements": {"summary": "Barriers for holes were compared with 18 photoemission values from three groups, mostly of simple oxides on GaN. A change of insulator within one group's values was 0.63 eV off, against 1.03 eV for predicting no change, but among the metal oxides alone it was hardly better than predicting no change. Barriers for electrons failed the same check (1.6 eV off, no better than no change), and oxynitrides, the interface's own dipole and the other properties are unchecked.", "properties": {"barrier for holes": {"bar": "missed, with an error in a change of 0.63 eV, where 0.5 was allowed and predicting no change gives 1.03", "least_change_taken_as_resolved": "0.65 eV"}}, "failed": {"barrier for electrons": "an error in a change of 1.63 eV, against a bar of 0.50 and 1.60 for predicting no change"}}, "known_limit": "Against 12 measured cases on GaN and SiC, ten of this method's conduction edges were within about 0.8 eV, as often high as low. MgO's was about 3 eV too low, and that of an oxide of Al and Ti 1.5 eV too high. So a change in the barrier for electrons between insulators was no better than predicting none.", "caveats": ["By our own rule, a cell is partly crystallised if its cations' strongest Bragg peak is over half a perfect crystal's. Glassy ones have 0.15 to 0.4 of it, and some lie between.", "The hybrid's gaps of these glasses can miss those of real films by about 2 eV either way. Silica's is 9.9 eV against a measured 8.9 (Afanas'ev and Stesmans, 2000), and MgO's barriers on GaN are 2.3 eV for holes and 0.1 for electrons, against a measured 1.2 and 2.8 (Supardan and colleagues, 2019)."], "against_photoemission": "This very pair wasn't compared. In the check's Al₂O₃ on 4H-SiC, the insulator's conduction edge over the channel's valence edge is 0.82 eV below one group's measured value, and the barrier for holes is 0.71 eV above one group's measured value. Nitrogen moves the valence edge, and this design may miss by another amount.", "quench_ps": 13.8, "partly_crystallised": false, "strongest_bragg_peak_of_the_cations": 0.202, "barriers_ev": {"electrons": -0.986, "holes": 1.752}, "r2scan_gap_at_one_k_point_ev": 0.976, "largest_force_left_ev_angstrom": 0.138, "structure_from_learned_potential": {"lattice_angstrom": [[9.228, 5.328, 0.0], [-9.228, 5.328, 0.0], [0.0, 0.0, 45.913]], "sites_fractional": [["Si", 0.9997, 0.5002, 0.5969], ["Si", 0.1685, 0.8363, 0.6006], ["Si", 0.9981, 0.0007, 0.597], ["Si", 0.1727, 0.342, 0.5963], ["Si", 0.338, 0.6745, 0.5973], ["Si", 0.3259, 0.1642, 0.5973], ["Si", 0.4985, 0.5089, 0.5983], ["Si", 0.6695, 0.8382, 0.5958], ["Si", 0.5027, 0.0141, 0.599], ["Si", 0.6659, 0.3387, 0.5973], ["Si", 0.8348, 0.6702, 0.5978], ["Si", 0.8323, 0.1665, 0.5971], ["C", 0.1675, 0.6701, 0.5848], ["C", 0.3318, 0.0012, 0.5841], ["C", 0.1647, 0.1694, 0.5836], ["C", 0.3357, 0.5073, 0.5823], ["C", 0.5034, 0.8437, 0.5841], ["C", 0.4962, 0.336, 0.5849], ["C", 0.6677, 0.669, 0.5832], ["C", 0.8343, 0.0025, 0.5824], ["C", 0.6688, 0.1737, 0.5834], ["C", 0.8333, 0.5031, 0.5839], ["C", 0.0028, 0.8351, 0.584], ["C", 0.0012, 0.3345, 0.5834], ["Si", 0.1669, 0.6678, 0.5429], ["Si", 0.3327, 0.9996, 0.5427], ["Si", 0.1662, 0.1668, 0.5423], ["Si", 0.3339, 0.5015, 0.5419], ["Si", 0.5005, 0.8357, 0.5426], ["Si", 0.499, 0.3337, 0.5428], ["Si", 0.6668, 0.6667, 0.5422], ["Si", 0.8335, 0.0003, 0.5418], ["Si", 0.6668, 0.1677, 0.5424], ["Si", 0.8331, 0.5005, 0.5423], ["Si", 0.0009, 0.8334, 0.5427], ["Si", 0.0001, 0.3334, 0.5422], ["C", 0.1667, 0.5, 0.5284], ["C", 0.3333, 0.8333, 0.5284], ["C", 0.1667, 1.0, 0.5284], ["C", 0.3333, 0.3333, 0.5284], ["C", 0.5, 0.6667, 0.5284], ["C", 0.5, 0.1667, 0.5284], ["C", 0.6667, 0.5, 0.5284], ["C", 0.8333, 0.8333, 0.5284], ["C", 0.6667, 1.0, 0.5284], ["C", 0.8333, 0.3333, 0.5284], ["C", 0.0, 0.6667, 0.5284], ["C", 0.0, 0.1667, 0.5284], ["Si", 0.1667, 0.5, 0.4872], ["Si", 0.3333, 0.8333, 0.4872], ["Si", 0.1667, 1.0, 0.4872], ["Si", 0.3333, 0.3333, 0.4872], ["Si", 0.5, 0.6667, 0.4872], ["Si", 0.5, 0.1667, 0.4872], ["Si", 0.6667, 0.5, 0.4872], ["Si", 0.8333, 0.8333, 0.4872], ["Si", 0.6667, 1.0, 0.4872], ["Si", 0.8333, 0.3333, 0.4872], ["Si", 0.0, 0.6667, 0.4872], ["Si", 0.0, 0.1667, 0.4872], ["C", 0.1667, 0.6667, 0.4735], ["C", 0.3333, 0.0, 0.4735], ["C", 0.1667, 0.1667, 0.4735], ["C", 0.3333, 0.5, 0.4735], ["C", 0.5, 0.8333, 0.4735], ["C", 0.5, 0.3333, 0.4735], ["C", 0.6667, 0.6667, 0.4735], ["C", 0.8333, 0.0, 0.4735], ["C", 0.6667, 0.1667, 0.4735], ["C", 0.8333, 0.5, 0.4735], ["C", 0.0, 0.8333, 0.4735], ["C", 0.0, 0.3333, 0.4735], ["Si", 0.1667, 0.6667, 0.4323], ["Si", 0.3333, 0.0, 0.4323], ["Si", 0.1667, 0.1667, 0.4323], ["Si", 0.3333, 0.5, 0.4323], ["Si", 0.5, 0.8333, 0.4323], ["Si", 0.5, 0.3333, 0.4323], ["Si", 0.6667, 0.6667, 0.4323], ["Si", 0.8333, 0.0, 0.4323], ["Si", 0.6667, 0.1667, 0.4323], ["Si", 0.8333, 0.5, 0.4323], ["Si", 0.0, 0.8333, 0.4323], ["Si", 0.0, 0.3333, 0.4323], ["C", 1.0, 0.5, 0.4188], ["C", 0.1667, 0.8333, 0.4188], ["C", 0.0, 0.0, 0.4188], ["C", 0.1667, 0.3333, 0.4188], ["C", 0.3333, 0.6667, 0.4188], ["C", 0.3333, 0.1667, 0.4188], ["C", 0.5, 0.5, 0.4188], ["C", 0.6667, 0.8333, 0.4188], ["C", 0.5, 1.0, 0.4188], ["C", 0.6667, 0.3333, 0.4188], ["C", 0.8333, 0.6667, 0.4188], ["C", 0.8333, 0.1667, 0.4188], ["Si", 1.0, 0.5, 0.3775], ["Si", 0.1667, 0.8333, 0.3775], ["Si", 0.0, 0.0, 0.3775], ["Si", 0.1667, 0.3333, 0.3775], ["Si", 0.3333, 0.6667, 0.3775], ["Si", 0.3333, 0.1667, 0.3775], ["Si", 0.5, 0.5, 0.3775], ["Si", 0.6667, 0.8333, 0.3775], ["Si", 0.5, 1.0, 0.3775], ["Si", 0.6667, 0.3333, 0.3775], ["Si", 0.8333, 0.6667, 0.3775], ["Si", 0.8333, 0.1667, 0.3775], ["C", 0.1667, 0.6667, 0.3638], ["C", 0.3333, 0.0, 0.3638], ["C", 0.1667, 0.1667, 0.3638], ["C", 0.3333, 0.5, 0.3638], ["C", 0.5, 0.8333, 0.3638], ["C", 0.5, 0.3333, 0.3638], ["C", 0.6667, 0.6667, 0.3638], ["C", 0.8333, 0.0, 0.3638], ["C", 0.6667, 0.1667, 0.3638], ["C", 0.8333, 0.5, 0.3638], ["C", 0.0, 0.8333, 0.3638], ["C", 0.0, 0.3333, 0.3638], ["H", 0.1667, 0.6667, 0.3405], ["H", 0.3333, 0.0, 0.3405], ["H", 0.1667, 0.1667, 0.3405], ["H", 0.3333, 0.5, 0.3405], ["H", 0.5, 0.8333, 0.3405], ["H", 0.5, 0.3333, 0.3405], ["H", 0.6667, 0.6667, 0.3405], ["H", 0.8333, 0.0, 0.3405], ["H", 0.6667, 0.1667, 0.3405], ["H", 0.8333, 0.5, 0.3405], ["H", 0.0, 0.8333, 0.3405], ["H", 0.0, 0.3333, 0.3405], ["Si", 0.9969, 0.5023, 0.0013], ["Si", 0.168, 0.8336, 0.9985], ["Si", 0.0031, 0.0026, 0.9978], ["Si", 0.1673, 0.3341, 0.0014], ["Si", 0.3274, 0.6631, 0.9998], ["Si", 0.3328, 0.1675, 0.0001], ["Si", 0.4966, 0.5015, 0.0003], ["Si", 0.6685, 0.8351, 0.9981], ["Si", 0.503, 0.004, 0.0006], ["Si", 0.6689, 0.3392, 0.0027], ["Si", 0.8337, 0.6678, 0.0008], ["Si", 0.8298, 0.1663, 0.9993], ["C", 0.1653, 0.6677, 0.0141], ["C", 0.3338, 0.0008, 0.0132], ["C", 0.1663, 0.167, 0.014], ["C", 0.3314, 0.5009, 0.0147], ["C", 0.4992, 0.8326, 0.012], ["C", 0.4986, 0.3347, 0.0137], ["C", 0.6663, 0.6685, 0.0132], ["C", 0.8343, 0.0015, 0.0123], ["C", 0.6677, 0.1695, 0.0147], ["C", 0.8339, 0.5038, 0.0156], ["C", 0.0014, 0.8357, 0.0127], ["C", 0.998, 0.3335, 0.0128], ["Si", 0.1665, 0.6672, 0.0549], ["Si", 0.333, 0.9999, 0.0545], ["Si", 0.1663, 0.1662, 0.0549], ["Si", 0.3331, 0.5003, 0.0552], ["Si", 0.4999, 0.8329, 0.0541], ["Si", 0.4993, 0.3334, 0.055], ["Si", 0.6667, 0.6674, 0.0545], ["Si", 0.8336, 0.0, 0.0541], ["Si", 0.667, 0.1669, 0.0553], ["Si", 0.8337, 0.5011, 0.0558], ["Si", 0.0005, 0.8341, 0.0542], ["Si", 0.9994, 0.333, 0.0546], ["C", 0.1667, 0.5, 0.0684], ["C", 0.3333, 0.8333, 0.0684], ["C", 0.1667, 1.0, 0.0684], ["C", 0.3333, 0.3333, 0.0684], ["C", 0.5, 0.6667, 0.0684], ["C", 0.5, 0.1667, 0.0684], ["C", 0.6667, 0.5, 0.0684], ["C", 0.8333, 0.8333, 0.0684], ["C", 0.6667, 1.0, 0.0684], ["C", 0.8333, 0.3333, 0.0684], ["C", 0.0, 0.6667, 0.0684], ["C", 0.0, 0.1667, 0.0684], ["Si", 0.1667, 0.5, 0.1097], ["Si", 0.3333, 0.8333, 0.1097], ["Si", 0.1667, 1.0, 0.1097], ["Si", 0.3333, 0.3333, 0.1097], ["Si", 0.5, 0.6667, 0.1097], ["Si", 0.5, 0.1667, 0.1097], ["Si", 0.6667, 0.5, 0.1097], ["Si", 0.8333, 0.8333, 0.1097], ["Si", 0.6667, 1.0, 0.1097], ["Si", 0.8333, 0.3333, 0.1097], ["Si", 0.0, 0.6667, 0.1097], ["Si", 0.0, 0.1667, 0.1097], ["C", 0.1667, 0.6667, 0.1234], ["C", 0.3333, 0.0, 0.1234], ["C", 0.1667, 0.1667, 0.1234], ["C", 0.3333, 0.5, 0.1234], ["C", 0.5, 0.8333, 0.1234], ["C", 0.5, 0.3333, 0.1234], ["C", 0.6667, 0.6667, 0.1234], ["C", 0.8333, 0.0, 0.1234], ["C", 0.6667, 0.1667, 0.1234], ["C", 0.8333, 0.5, 0.1234], ["C", 0.0, 0.8333, 0.1234], ["C", 0.0, 0.3333, 0.1234], ["Si", 0.1667, 0.6667, 0.1645], ["Si", 0.3333, 0.0, 0.1645], ["Si", 0.1667, 0.1667, 0.1645], ["Si", 0.3333, 0.5, 0.1645], ["Si", 0.5, 0.8333, 0.1645], ["Si", 0.5, 0.3333, 0.1645], ["Si", 0.6667, 0.6667, 0.1645], ["Si", 0.8333, 0.0, 0.1645], ["Si", 0.6667, 0.1667, 0.1645], ["Si", 0.8333, 0.5, 0.1645], ["Si", 0.0, 0.8333, 0.1645], ["Si", 0.0, 0.3333, 0.1645], ["C", 1.0, 0.5, 0.1781], ["C", 0.1667, 0.8333, 0.1781], ["C", 0.0, 0.0, 0.1781], ["C", 0.1667, 0.3333, 0.1781], ["C", 0.3333, 0.6667, 0.1781], ["C", 0.3333, 0.1667, 0.1781], ["C", 0.5, 0.5, 0.1781], ["C", 0.6667, 0.8333, 0.1781], ["C", 0.5, 1.0, 0.1781], ["C", 0.6667, 0.3333, 0.1781], ["C", 0.8333, 0.6667, 0.1781], ["C", 0.8333, 0.1667, 0.1781], ["Si", 1.0, 0.5, 0.2194], ["Si", 0.1667, 0.8333, 0.2194], ["Si", 0.0, 0.0, 0.2194], ["Si", 0.1667, 0.3333, 0.2194], ["Si", 0.3333, 0.6667, 0.2194], ["Si", 0.3333, 0.1667, 0.2194], ["Si", 0.5, 0.5, 0.2194], ["Si", 0.6667, 0.8333, 0.2194], ["Si", 0.5, 1.0, 0.2194], ["Si", 0.6667, 0.3333, 0.2194], ["Si", 0.8333, 0.6667, 0.2194], ["Si", 0.8333, 0.1667, 0.2194], ["C", 0.1667, 0.6667, 0.2331], ["C", 0.3333, 0.0, 0.2331], ["C", 0.1667, 0.1667, 0.2331], ["C", 0.3333, 0.5, 0.2331], ["C", 0.5, 0.8333, 0.2331], ["C", 0.5, 0.3333, 0.2331], ["C", 0.6667, 0.6667, 0.2331], ["C", 0.8333, 0.0, 0.2331], ["C", 0.6667, 0.1667, 0.2331], ["C", 0.8333, 0.5, 0.2331], ["C", 0.0, 0.8333, 0.2331], ["C", 0.0, 0.3333, 0.2331], ["H", 0.1667, 0.6667, 0.2564], ["H", 0.3333, 0.0, 0.2564], ["H", 0.1667, 0.1667, 0.2564], ["H", 0.3333, 0.5, 0.2564], ["H", 0.5, 0.8333, 0.2564], ["H", 0.5, 0.3333, 0.2564], ["H", 0.6667, 0.6667, 0.2564], ["H", 0.8333, 0.0, 0.2564], ["H", 0.6667, 0.1667, 0.2564], ["H", 0.8333, 0.5, 0.2564], ["H", 0.0, 0.8333, 0.2564], ["H", 0.0, 0.3333, 0.2564], ["Al", 0.0728, 0.5983, 0.7755], ["O", 0.4081, 0.908, 0.8266], ["In", 0.2157, 0.2087, 0.8056], ["N", 0.9396, 0.1582, 0.8993], ["O", 0.3828, 0.5747, 0.681], ["O", 0.4432, 0.5709, 0.7467], ["In", 0.447, 0.8248, 0.7849], ["In", 0.2098, 0.9, 0.8131], ["O", 0.318, 0.9135, 0.7725], ["O", 0.522, 0.0293, 0.9653], ["O", 0.807, 0.1598, 0.9633], ["O", 0.9516, 0.8914, 0.6824], ["O", 0.1484, 0.9775, 0.9118], ["O", 0.4448, 0.5856, 0.9161], ["O", 0.2496, 0.634, 0.77], ["Al", 0.617, 0.7091, 0.8379], ["N", 0.904, 0.4563, 0.8625], ["O", 0.2568, 0.3137, 0.9158], ["In", 0.1651, 0.9856, 0.6692], ["O", 0.7204, 0.353, 0.8114], ["O", 0.71, 0.5136, 0.9142], ["Al", 0.4371, 0.2575, 0.7072], ["O", 0.1421, 0.0148, 0.7857], ["O", 0.3607, 0.6892, 0.6324], ["O", 0.6952, 0.5932, 0.8417], ["O", 0.2696, 0.0856, 0.8588], ["O", 0.8532, 0.6027, 0.6975], ["Al", 0.5249, 0.7025, 0.6557], ["In", 0.3798, 0.781, 0.8629], ["Al", 0.6701, 0.1971, 0.9469], ["O", 0.4835, 0.6742, 0.8105], ["Al", 0.8354, 0.5072, 0.942], ["O", 0.8081, 0.1784, 0.8245], ["O", 0.6555, 0.346, 0.6339], ["In", 0.6451, 0.6538, 0.9354], ["Al", 0.4434, 0.2375, 0.8544], ["O", 0.92, 0.0829, 0.7265], ["O", 0.1888, 0.3596, 0.6318], ["Al", 0.1068, 0.1936, 0.7166], ["O", 0.5282, 0.1754, 0.9225], ["O", 0.19, 0.8311, 0.7011], ["O", 0.3162, 0.1549, 0.6336], ["O", 0.133, 0.3427, 0.7407], ["Al", 0.4857, 0.2225, 0.6521], ["In", 0.3441, 0.9954, 0.9366], ["O", 0.5078, 0.0559, 0.6338], ["N", 0.8227, 0.2831, 0.6846], ["O", 0.6014, 0.2296, 0.8657], ["O", 0.6792, 0.8323, 0.6316], ["O", 0.8353, 0.6742, 0.6339], ["O", 0.9865, 0.5121, 0.9656], ["O", 0.0789, 0.5565, 0.6884], ["O", 0.8326, 0.6578, 0.9647], ["O", 0.7924, 0.3381, 0.9206], ["Al", 0.2692, 0.4838, 0.761], ["O", 0.4514, 0.3149, 0.8201], ["O", 0.7175, 0.7187, 0.736], ["O", 0.6795, 0.838, 0.962], ["O", 0.6879, 0.7296, 0.6791], ["In", 0.8812, 0.7862, 0.7751], ["O", 0.4621, 0.6303, 0.8625], ["O", 0.2607, 0.412, 0.7968], ["Al", 0.0095, 0.8375, 0.9372], ["In", 0.8714, 0.6454, 0.8773], ["In", 0.5386, 0.7493, 0.7163], ["In", 0.9778, 0.37, 0.8965], ["In", 0.6418, 0.0741, 0.6724], ["O", 0.4869, 0.5281, 0.6335], ["O", 0.6067, 0.9076, 0.7523], ["Al", 0.5896, 0.5375, 0.7488], ["O", 0.0021, 0.4592, 0.8023], ["In", 0.838, 0.4823, 0.662], ["O", 0.6841, 0.5741, 0.7827], ["O", 0.9929, 0.6596, 0.9214], ["N", 0.1686, 0.8241, 0.9608], ["N", 0.2387, 0.1273, 0.7136], ["O", 0.2142, 0.6036, 0.84], ["O", 0.991, 0.7939, 0.7373], ["N", 0.0799, 0.7708, 0.8547], ["O", 0.0222, 0.703, 0.7976], ["O", 0.3228, 0.1645, 0.9642], ["O", 0.8467, 0.8108, 0.9157], ["Al", 0.7579, 0.2915, 0.8452], ["O", 0.4841, 0.3629, 0.8828], ["Al", 0.7953, 0.0341, 0.755], ["In", 0.9355, 0.3379, 0.7239], ["O", 0.7346, 0.8874, 0.8444], ["Al", 0.1375, 0.6452, 0.9429], ["Al", 0.3239, 0.4075, 0.6625], ["O", 0.2603, 0.3763, 0.8573], ["Al", 0.6179, 0.3286, 0.9002], ["N", 0.0207, 0.011, 0.96], ["Al", 0.8329, 0.8311, 0.651], ["Al", 0.3193, 0.5237, 0.8293], ["Al", 0.8512, 0.0324, 0.8233], ["Al", 0.0289, 0.6604, 0.7124], ["O", 0.1613, 0.522, 0.9198], ["O", 0.3263, 0.8776, 0.8958], ["O", 0.2963, 0.6368, 0.9643], ["O", 0.4815, 0.5061, 0.9653], ["Al", 0.6358, 0.4591, 0.8126], ["O", 0.8174, 0.2106, 0.7624], ["O", 0.0349, 0.1133, 0.8331], ["In", 0.2747, 0.7303, 0.671], ["O", 0.8436, 0.9645, 0.7866], ["In", 0.0011, 0.3128, 0.6576], ["In", 0.852, 0.0104, 0.9329], ["In", 0.1101, 0.1674, 0.8756], ["Al", 0.1867, 0.1856, 0.945], ["Al", 0.8295, 0.7515, 0.7052], ["O", 0.1794, 0.3327, 0.9654], ["O", 0.1768, 0.8383, 0.6369], ["Al", 0.3889, 0.4582, 0.8868], ["O", 0.8278, 0.1554, 0.6323], ["N", 0.5103, 0.8523, 0.6803], ["Al", 0.2941, 0.4889, 0.9401], ["O", 0.4969, 0.1524, 0.6866], ["O", 0.6898, 0.3529, 0.9673], ["O", 0.9857, 0.9844, 0.6323], ["O", 0.1482, 0.2841, 0.6828], ["O", 0.5346, 0.3678, 0.7359], ["Al", 0.1975, 0.9176, 0.8791], ["In", 0.2148, 0.9634, 0.741], ["Al", 0.8393, 0.3012, 0.7943], ["O", 0.9814, 0.5362, 0.7432], ["O", 0.9909, 0.4864, 0.6324], ["O", 0.4404, 0.3423, 0.6739], ["Al", 0.0408, 0.5867, 0.8351]]}, "structure_after_r2scan": {"lattice_angstrom": [[9.228, 5.328, 0.0], [-9.228, 5.328, 0.0], [0.0, 0.0, 45.913]], "sites_fractional": [["Si", 0.9996, 0.496, 0.5969], ["Si", 0.1687, 0.8328, 0.5999], ["Si", 0.9973, 0.9963, 0.597], ["Si", 0.1726, 0.3375, 0.5961], ["Si", 0.3378, 0.6697, 0.5972], ["Si", 0.3266, 0.1605, 0.5966], ["Si", 0.4988, 0.5031, 0.5975], ["Si", 0.6695, 0.8333, 0.5958], ["Si", 0.5025, 0.0083, 0.5981], ["Si", 0.6652, 0.3336, 0.5965], ["Si", 0.8349, 0.6657, 0.5971], ["Si", 0.8324, 0.1626, 0.5967], ["C", 0.1673, 0.6661, 0.5849], ["C", 0.3323, 0.9979, 0.5836], ["C", 0.1643, 0.1655, 0.5836], ["C", 0.3357, 0.5033, 0.5823], ["C", 0.5033, 0.839, 0.5842], ["C", 0.4965, 0.3323, 0.5843], ["C", 0.6677, 0.6652, 0.583], ["C", 0.8336, 0.9986, 0.5824], ["C", 0.6688, 0.1695, 0.5831], ["C", 0.8333, 0.4989, 0.5838], ["C", 0.0026, 0.8319, 0.5838], ["C", 0.0014, 0.3312, 0.5834], ["Si", 0.1668, 0.6669, 0.5429], ["Si", 0.3327, 0.9989, 0.5425], ["Si", 0.1659, 0.166, 0.5422], ["Si", 0.3338, 0.5007, 0.5418], ["Si", 0.5007, 0.8349, 0.5425], ["Si", 0.499, 0.333, 0.5425], ["Si", 0.6667, 0.6661, 0.5421], ["Si", 0.8333, 0.9996, 0.5419], ["Si", 0.6669, 0.1669, 0.5422], ["Si", 0.8332, 0.4998, 0.5423], ["Si", 0.0009, 0.833, 0.5426], ["Si", 0.0003, 0.3328, 0.5422], ["C", 0.1667, 0.5, 0.5284], ["C", 0.3333, 0.8333, 0.5284], ["C", 0.1667, 1.0, 0.5284], ["C", 0.3333, 0.3333, 0.5284], ["C", 0.5, 0.6667, 0.5284], ["C", 0.5, 0.1667, 0.5284], ["C", 0.6667, 0.5, 0.5284], ["C", 0.8333, 0.8333, 0.5284], ["C", 0.6667, 1.0, 0.5284], ["C", 0.8333, 0.3333, 0.5284], ["C", 0.0, 0.6667, 0.5284], ["C", 0.0, 0.1667, 0.5284], ["Si", 0.1667, 0.5, 0.4872], ["Si", 0.3333, 0.8333, 0.4872], ["Si", 0.1667, 1.0, 0.4872], ["Si", 0.3333, 0.3333, 0.4872], ["Si", 0.5, 0.6667, 0.4872], ["Si", 0.5, 0.1667, 0.4872], ["Si", 0.6667, 0.5, 0.4872], ["Si", 0.8333, 0.8333, 0.4872], ["Si", 0.6667, 1.0, 0.4872], ["Si", 0.8333, 0.3333, 0.4872], ["Si", 0.0, 0.6667, 0.4872], ["Si", 0.0, 0.1667, 0.4872], ["C", 0.1667, 0.6667, 0.4735], ["C", 0.3333, 0.0, 0.4735], ["C", 0.1667, 0.1667, 0.4735], ["C", 0.3333, 0.5, 0.4735], ["C", 0.5, 0.8333, 0.4735], ["C", 0.5, 0.3333, 0.4735], ["C", 0.6667, 0.6667, 0.4735], ["C", 0.8333, 0.0, 0.4735], ["C", 0.6667, 0.1667, 0.4735], ["C", 0.8333, 0.5, 0.4735], ["C", 0.0, 0.8333, 0.4735], ["C", 0.0, 0.3333, 0.4735], ["Si", 0.1667, 0.6667, 0.4323], ["Si", 0.3333, 0.0, 0.4323], ["Si", 0.1667, 0.1667, 0.4323], ["Si", 0.3333, 0.5, 0.4323], ["Si", 0.5, 0.8333, 0.4323], ["Si", 0.5, 0.3333, 0.4323], ["Si", 0.6667, 0.6667, 0.4323], ["Si", 0.8333, 0.0, 0.4323], ["Si", 0.6667, 0.1667, 0.4323], ["Si", 0.8333, 0.5, 0.4323], ["Si", 0.0, 0.8333, 0.4323], ["Si", 0.0, 0.3333, 0.4323], ["C", 1.0, 0.5, 0.4188], ["C", 0.1667, 0.8333, 0.4188], ["C", 0.0, 0.0, 0.4188], ["C", 0.1667, 0.3333, 0.4188], ["C", 0.3333, 0.6667, 0.4188], ["C", 0.3333, 0.1667, 0.4188], ["C", 0.5, 0.5, 0.4188], ["C", 0.6667, 0.8333, 0.4188], ["C", 0.5, 1.0, 0.4188], ["C", 0.6667, 0.3333, 0.4188], ["C", 0.8333, 0.6667, 0.4188], ["C", 0.8333, 0.1667, 0.4188], ["Si", 1.0, 0.5, 0.3775], ["Si", 0.1667, 0.8333, 0.3775], ["Si", 0.0, 0.0, 0.3775], ["Si", 0.1667, 0.3333, 0.3775], ["Si", 0.3333, 0.6667, 0.3775], ["Si", 0.3333, 0.1667, 0.3775], ["Si", 0.5, 0.5, 0.3775], ["Si", 0.6667, 0.8333, 0.3775], ["Si", 0.5, 1.0, 0.3775], ["Si", 0.6667, 0.3333, 0.3775], ["Si", 0.8333, 0.6667, 0.3775], ["Si", 0.8333, 0.1667, 0.3775], ["C", 0.1667, 0.6667, 0.3638], ["C", 0.3333, 0.0, 0.3638], ["C", 0.1667, 0.1667, 0.3638], ["C", 0.3333, 0.5, 0.3638], ["C", 0.5, 0.8333, 0.3638], ["C", 0.5, 0.3333, 0.3638], ["C", 0.6667, 0.6667, 0.3638], ["C", 0.8333, 0.0, 0.3638], ["C", 0.6667, 0.1667, 0.3638], ["C", 0.8333, 0.5, 0.3638], ["C", 0.0, 0.8333, 0.3638], ["C", 0.0, 0.3333, 0.3638], ["H", 0.1667, 0.6667, 0.3405], ["H", 0.3333, 0.0, 0.3405], ["H", 0.1667, 0.1667, 0.3405], ["H", 0.3333, 0.5, 0.3405], ["H", 0.5, 0.8333, 0.3405], ["H", 0.5, 0.3333, 0.3405], ["H", 0.6667, 0.6667, 0.3405], ["H", 0.8333, 0.0, 0.3405], ["H", 0.6667, 0.1667, 0.3405], ["H", 0.8333, 0.5, 0.3405], ["H", 0.0, 0.8333, 0.3405], ["H", 0.0, 0.3333, 0.3405], ["Si", 0.9965, 0.5001, 0.0011], ["Si", 0.1665, 0.8315, 0.9979], ["Si", 0.0027, 0.0006, 0.9975], ["Si", 0.1675, 0.3338, 0.0014], ["Si", 0.3277, 0.6629, 0.9999], ["Si", 0.3336, 0.1661, 1.0], ["Si", 0.4958, 0.5006, 0.0003], ["Si", 0.6673, 0.8328, 0.9979], ["Si", 0.5023, 0.0019, 0.0008], ["Si", 0.6681, 0.3369, 0.0024], ["Si", 0.8319, 0.6645, 0.0003], ["Si", 0.8293, 0.1643, 0.9995], ["C", 0.1648, 0.6665, 0.0137], ["C", 0.3327, 0.9987, 0.0129], ["C", 0.1665, 0.166, 0.0136], ["C", 0.3312, 0.5003, 0.0146], ["C", 0.499, 0.8313, 0.0121], ["C", 0.4987, 0.3339, 0.0134], ["C", 0.6658, 0.6667, 0.013], ["C", 0.834, 0.9995, 0.012], ["C", 0.667, 0.168, 0.0147], ["C", 0.8332, 0.5015, 0.0152], ["C", 0.0001, 0.8333, 0.0122], ["C", 0.998, 0.332, 0.0127], ["Si", 0.1663, 0.667, 0.0548], ["Si", 0.3327, 0.9994, 0.0545], ["Si", 0.1663, 0.166, 0.0547], ["Si", 0.333, 0.5002, 0.0553], ["Si", 0.4998, 0.8325, 0.0542], ["Si", 0.4993, 0.3332, 0.0549], ["Si", 0.6666, 0.667, 0.0545], ["Si", 0.8336, 0.9996, 0.054], ["Si", 0.6669, 0.1668, 0.0553], ["Si", 0.8336, 0.5007, 0.0556], ["Si", 0.0002, 0.8335, 0.0541], ["Si", 0.9993, 0.3328, 0.0547], ["C", 0.1667, 0.5, 0.0684], ["C", 0.3333, 0.8333, 0.0684], ["C", 0.1667, 1.0, 0.0684], ["C", 0.3333, 0.3333, 0.0684], ["C", 0.5, 0.6667, 0.0684], ["C", 0.5, 0.1667, 0.0684], ["C", 0.6667, 0.5, 0.0684], ["C", 0.8333, 0.8333, 0.0684], ["C", 0.6667, 1.0, 0.0684], ["C", 0.8333, 0.3333, 0.0684], ["C", 0.0, 0.6667, 0.0684], ["C", 0.0, 0.1667, 0.0684], ["Si", 0.1667, 0.5, 0.1097], ["Si", 0.3333, 0.8333, 0.1097], ["Si", 0.1667, 1.0, 0.1097], ["Si", 0.3333, 0.3333, 0.1097], ["Si", 0.5, 0.6667, 0.1097], ["Si", 0.5, 0.1667, 0.1097], ["Si", 0.6667, 0.5, 0.1097], ["Si", 0.8333, 0.8333, 0.1097], ["Si", 0.6667, 1.0, 0.1097], ["Si", 0.8333, 0.3333, 0.1097], ["Si", 0.0, 0.6667, 0.1097], ["Si", 0.0, 0.1667, 0.1097], ["C", 0.1667, 0.6667, 0.1234], ["C", 0.3333, 0.0, 0.1234], ["C", 0.1667, 0.1667, 0.1234], ["C", 0.3333, 0.5, 0.1234], ["C", 0.5, 0.8333, 0.1234], ["C", 0.5, 0.3333, 0.1234], ["C", 0.6667, 0.6667, 0.1234], ["C", 0.8333, 0.0, 0.1234], ["C", 0.6667, 0.1667, 0.1234], ["C", 0.8333, 0.5, 0.1234], ["C", 0.0, 0.8333, 0.1234], ["C", 0.0, 0.3333, 0.1234], ["Si", 0.1667, 0.6667, 0.1645], ["Si", 0.3333, 0.0, 0.1645], ["Si", 0.1667, 0.1667, 0.1645], ["Si", 0.3333, 0.5, 0.1645], ["Si", 0.5, 0.8333, 0.1645], ["Si", 0.5, 0.3333, 0.1645], ["Si", 0.6667, 0.6667, 0.1645], ["Si", 0.8333, 0.0, 0.1645], ["Si", 0.6667, 0.1667, 0.1645], ["Si", 0.8333, 0.5, 0.1645], ["Si", 0.0, 0.8333, 0.1645], ["Si", 0.0, 0.3333, 0.1645], ["C", 1.0, 0.5, 0.1781], ["C", 0.1667, 0.8333, 0.1781], ["C", 0.0, 0.0, 0.1781], ["C", 0.1667, 0.3333, 0.1781], ["C", 0.3333, 0.6667, 0.1781], ["C", 0.3333, 0.1667, 0.1781], ["C", 0.5, 0.5, 0.1781], ["C", 0.6667, 0.8333, 0.1781], ["C", 0.5, 1.0, 0.1781], ["C", 0.6667, 0.3333, 0.1781], ["C", 0.8333, 0.6667, 0.1781], ["C", 0.8333, 0.1667, 0.1781], ["Si", 1.0, 0.5, 0.2194], ["Si", 0.1667, 0.8333, 0.2194], ["Si", 0.0, 0.0, 0.2194], ["Si", 0.1667, 0.3333, 0.2194], ["Si", 0.3333, 0.6667, 0.2194], ["Si", 0.3333, 0.1667, 0.2194], ["Si", 0.5, 0.5, 0.2194], ["Si", 0.6667, 0.8333, 0.2194], ["Si", 0.5, 1.0, 0.2194], ["Si", 0.6667, 0.3333, 0.2194], ["Si", 0.8333, 0.6667, 0.2194], ["Si", 0.8333, 0.1667, 0.2194], ["C", 0.1667, 0.6667, 0.2331], ["C", 0.3333, 0.0, 0.2331], ["C", 0.1667, 0.1667, 0.2331], ["C", 0.3333, 0.5, 0.2331], ["C", 0.5, 0.8333, 0.2331], ["C", 0.5, 0.3333, 0.2331], ["C", 0.6667, 0.6667, 0.2331], ["C", 0.8333, 0.0, 0.2331], ["C", 0.6667, 0.1667, 0.2331], ["C", 0.8333, 0.5, 0.2331], ["C", 0.0, 0.8333, 0.2331], ["C", 0.0, 0.3333, 0.2331], ["H", 0.1667, 0.6667, 0.2564], ["H", 0.3333, 0.0, 0.2564], ["H", 0.1667, 0.1667, 0.2564], ["H", 0.3333, 0.5, 0.2564], ["H", 0.5, 0.8333, 0.2564], ["H", 0.5, 0.3333, 0.2564], ["H", 0.6667, 0.6667, 0.2564], ["H", 0.8333, 0.0, 0.2564], ["H", 0.6667, 0.1667, 0.2564], ["H", 0.8333, 0.5, 0.2564], ["H", 0.0, 0.8333, 0.2564], ["H", 0.0, 0.3333, 0.2564], ["Al", 0.0753, 0.5629, 0.7751], ["O", 0.4095, 0.8686, 0.8268], ["In", 0.2108, 0.1733, 0.8103], ["N", 0.9191, 0.1381, 0.8979], ["O", 0.3835, 0.5561, 0.6804], ["O", 0.444, 0.5359, 0.7455], ["In", 0.4464, 0.7897, 0.7849], ["In", 0.2179, 0.8733, 0.8131], ["O", 0.3225, 0.8855, 0.7721], ["O", 0.5199, 0.0235, 0.9653], ["O", 0.8072, 0.1563, 0.9634], ["O", 0.9553, 0.8731, 0.682], ["O", 0.1421, 0.9627, 0.9081], ["O", 0.4407, 0.5645, 0.9147], ["O", 0.2519, 0.6001, 0.7691], ["Al", 0.6094, 0.6729, 0.838], ["N", 0.9071, 0.4337, 0.8614], ["O", 0.2431, 0.289, 0.9144], ["In", 0.1692, 0.9672, 0.6697], ["O", 0.7228, 0.3231, 0.8112], ["O", 0.7086, 0.503, 0.9128], ["Al", 0.4379, 0.2346, 0.7069], ["O", 0.1438, 0.9864, 0.7869], ["O", 0.3627, 0.6801, 0.6324], ["O", 0.6965, 0.5649, 0.8412], ["O", 0.2795, 0.0524, 0.8545], ["O", 0.8594, 0.5856, 0.6968], ["Al", 0.5257, 0.6849, 0.6548], ["In", 0.37, 0.7444, 0.8641], ["Al", 0.6687, 0.1895, 0.9473], ["O", 0.4808, 0.6334, 0.8094], ["Al", 0.8332, 0.4996, 0.942], ["O", 0.8081, 0.1474, 0.8247], ["O", 0.6521, 0.335, 0.6333], ["In", 0.6445, 0.646, 0.9346], ["Al", 0.447, 0.2132, 0.854], ["O", 0.9184, 0.0499, 0.7264], ["O", 0.1901, 0.3528, 0.6319], ["Al", 0.1043, 0.1656, 0.7158], ["O", 0.5292, 0.1602, 0.9217], ["O", 0.1902, 0.8076, 0.7008], ["O", 0.3185, 0.1497, 0.6328], ["O", 0.1307, 0.3148, 0.7397], ["Al", 0.4849, 0.2037, 0.6512], ["In", 0.3426, 0.9878, 0.9363], ["O", 0.5084, 0.0459, 0.6332], ["N", 0.8206, 0.266, 0.6844], ["O", 0.6079, 0.2143, 0.8657], ["O", 0.679, 0.8222, 0.6317], ["O", 0.8351, 0.6655, 0.6332], ["O", 0.9867, 0.5084, 0.9652], ["O", 0.0855, 0.5329, 0.689], ["O", 0.8293, 0.6503, 0.964], ["O", 0.7919, 0.3302, 0.9206], ["Al", 0.2708, 0.4484, 0.7607], ["O", 0.4565, 0.2914, 0.82], ["O", 0.7204, 0.6919, 0.7356], ["O", 0.676, 0.8323, 0.9618], ["O", 0.6905, 0.7134, 0.6788], ["In", 0.883, 0.7625, 0.7747], ["O", 0.4516, 0.591, 0.8616], ["O", 0.2559, 0.3726, 0.7964], ["Al", 0.0063, 0.8312, 0.9362], ["In", 0.876, 0.618, 0.8759], ["In", 0.5385, 0.7207, 0.7156], ["In", 0.9791, 0.3572, 0.8977], ["In", 0.6423, 0.0557, 0.6717], ["O", 0.4882, 0.5162, 0.633], ["O", 0.6053, 0.8743, 0.7524], ["Al", 0.5952, 0.5102, 0.7485], ["O", 0.0024, 0.4218, 0.8012], ["In", 0.8305, 0.4643, 0.661], ["O", 0.6931, 0.547, 0.7822], ["O", 0.9896, 0.6496, 0.9206], ["N", 0.1647, 0.8202, 0.9596], ["N", 0.2392, 0.1026, 0.7133], ["O", 0.2127, 0.5713, 0.839], ["O", 0.9966, 0.771, 0.738], ["N", 0.0835, 0.7442, 0.8542], ["O", 0.0342, 0.6682, 0.7991], ["O", 0.3248, 0.1622, 0.9638], ["O", 0.8435, 0.8074, 0.9164], ["Al", 0.7621, 0.264, 0.8453], ["O", 0.476, 0.3331, 0.883], ["Al", 0.7936, 0.004, 0.7549], ["In", 0.9345, 0.3127, 0.7236], ["O", 0.7208, 0.8519, 0.8443], ["Al", 0.137, 0.6409, 0.9424], ["Al", 0.3235, 0.3873, 0.6622], ["O", 0.252, 0.3358, 0.8561], ["Al", 0.6201, 0.3147, 0.8998], ["N", 0.0223, 0.009, 0.9593], ["Al", 0.8355, 0.821, 0.6507], ["Al", 0.315, 0.488, 0.8285], ["Al", 0.8447, 0.9973, 0.8245], ["Al", 0.0314, 0.6363, 0.7125], ["O", 0.1643, 0.5171, 0.9198], ["O", 0.3236, 0.8537, 0.8966], ["O", 0.299, 0.6392, 0.9641], ["O", 0.4781, 0.506, 0.9651], ["Al", 0.6401, 0.4313, 0.8122], ["O", 0.8136, 0.1794, 0.7618], ["O", 0.0249, 0.0671, 0.8363], ["In", 0.2789, 0.7093, 0.672], ["O", 0.843, 0.9367, 0.7872], ["In", 0.004, 0.3042, 0.6577], ["In", 0.8469, 0.0031, 0.934], ["In", 0.0946, 0.1348, 0.8787], ["Al", 0.1869, 0.1843, 0.9467], ["Al", 0.8325, 0.732, 0.7045], ["O", 0.1821, 0.3339, 0.9652], ["O", 0.1778, 0.8323, 0.6361], ["Al", 0.3783, 0.4259, 0.8867], ["O", 0.8282, 0.1511, 0.6321], ["N", 0.5129, 0.8338, 0.6807], ["Al", 0.3009, 0.4936, 0.9414], ["O", 0.4924, 0.1286, 0.6854], ["O", 0.6876, 0.3471, 0.9667], ["O", 0.9825, 0.977, 0.6323], ["O", 0.1457, 0.2587, 0.6821], ["O", 0.5428, 0.3416, 0.7352], ["Al", 0.1992, 0.8945, 0.8779], ["In", 0.2199, 0.9406, 0.7412], ["Al", 0.8377, 0.2671, 0.7941], ["O", 0.9816, 0.511, 0.743], ["O", 0.9895, 0.4783, 0.6326], ["O", 0.4419, 0.3249, 0.6743], ["Al", 0.0423, 0.5605, 0.8332]]}, "definitions": "The barrier for holes is the channel's valence edge less the insulator's, and that for electrons is the insulator's conduction edge less the channel's. By our own rule, the glass's valence edge passes over one filled level for every 20 anions, which in oxides usually puts it 0.2 to 0.7 eV under the highest, and with nitrogen can put it further. Its conduction edge passes over up to as many empty levels that are spread over fewer than ten atoms.", "run_times": ["r²SCAN and HSE06 on the channel's crystal (8 atoms): 8 s on 16 vCPUs (Intel Xeon).", "melt, quench and vibrations of the glass with PET-MAD, 6 runs (122 atoms): 2,618 to 3,286 s each on 4 vCPUs (AMD EPYC).", "r²SCAN relaxation of the glass in the DFT code, 6 runs (122 atoms): 115 to 211 s each on 16 vCPUs (AMD EPYC, Intel Xeon).", "levels of the glass in the DFT code, once with HSE06 and twice with dielectric-dependent PBE0, 6 runs (122 atoms): 217 to 727 s each on 16 vCPUs (AMD EPYC, Intel Xeon).", "melt and quench of the insulator on the channel with PET-MAD, 10 runs (296 atoms): 1,375 to 2,156 s each on 16 vCPUs (AMD EPYC).", "r²SCAN relaxation of the stack in the DFT code, 10 runs (392 atoms): 170 to 705 s each on 16 vCPUs (AMD EPYC, Intel Xeon)."]}